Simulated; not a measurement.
{"formula": "ScRh", "space_group": "Pm-3m", "property": "shifts of the vibrations at Γ with pressure", "method": {"name": "harmonic modes at Γ, from force constants by perturbation theory in r²SCAN, in cells with 2% less and more volume, with the shape and atoms relaxed", "program": "The DFT code, with our own scripts for the modes and their slopes", "known_error": "In our only test on a metal, Sb, the slope was nearly twice the measured one, while in 14 insulators without moments, half of 62 measured slopes, all under 10 cm⁻¹ per GPa, were met within 0.4."}, "notes": ["A Grüneisen parameter is −d ln ν/d ln V, and a slope is that times the frequency over the bulk modulus, both at zero pressure and 0 K.", "In our tests on 20 non-magnetic metals in r²SCAN, 1.5 times the k-points along each axis changed the highest line's Grüneisen parameter by 3% or less in 18, and by 10 and 14% in the other two.", "In our tests, two codes' Grüneisen parameters differed by up to 0.15 for lines above 170 cm⁻¹, and mostly by up to 0.4 for those from 90 to 150, and none under 90 was compared.", "The k-points can move a metal's low modes far: in our tests a denser mesh raised one by half in one metal, and made a large imaginary one real in another."], "caution": "Some of these results are doubtful; see the notes after them.", "structure": {"cell": {"a": 3.21}, "sites": [["Sc", "1a", 0, 0, 0], ["Rh", "1b", 0.5, 0.5, 0.5]], "relaxed_in": "r²SCAN", "starting_structure": "a measured one from the Crystallography Open Database"}, "values": {"highest_mode_slope_cm-1_per_GPa": 2.8, "highest_mode_gruneisen_parameter": 2.12, "least_gruneisen_parameter_of_modes_from_50_cm-1": 2.12, "modes": [{"frequency_cm-1": 195, "symmetry": "T1u", "allowed_in": "infrared", "gruneisen_parameter": 2.12, "slope_cm-1_per_GPa": 2.8, "kinetic_energy_and_motion": "Sc 70%, Rh 30%"}], "bulk_modulus_GPa": 150}, "ground_state": {"method": "r²SCAN", "program": "dft", "energy_above_hull_meV_per_atom": 0, "magnetic_order": "none"}, "notes_on_the_results": {"notes": ["If it's really a metal, free electrons largely hide the infrared lines.", "A separate calculation of its harmonic spectrum, by frozen waves, found no imaginary mode at its own wavevectors."]}, "run_times": {"this_property": ["r²SCAN relaxation in a fixed cell, 3 runs (2 atoms, 6,912 k-points, 1 step): 10 s each on 4 vCPUs (AMD EPYC), summing to 30 s.", "r²SCAN DFPT Γ-point phonons with their ground state, 3 runs (2 atoms, 6,912 k-points): 30 to 36 s each on 16 vCPUs (AMD EPYC), summing to 96 s.", "Together these used 28 vCPU-minutes."]}}